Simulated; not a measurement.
{"formula": "ThCu4Au", "space_group": "F-43m", "property": "Mössbauer parameters", "of": {"nucleus": "197Au"}, "method": {"name": "r²SCAN", "program": "dft", "known_error": "In our tests on ten salts, and no alloy, its splittings missed the measured ones by 0.4 mm/s on average, and by as much where they were small."}, "notes": ["The parameters are for atoms at rest. They are calculated with harder PAW data than usual. Velocities are for the γ ray of 77.3 keV.", "The line was fitted to shifts from −1.47 to +2.45 mm/s, so one outside that range may be further off.", "The values leave out spin–orbit coupling."], "structure": {"cell": {"a": 7.21}, "sites": [["Th", "4a", 0, 0, 0], ["Cu", "16e", 0.6233, 0.6233, 0.6233], ["Au", "4c", 0.25, 0.25, 0.25]], "relaxed_in": "r²SCAN", "starting_structure": "a calculated one from the Alexandria database"}, "values": {"sites": {"Au": {"isomer_shift_mm_per_s": null, "quadrupole_splitting_mm_per_s": 0}}}, "ground_state": {"method": "r²SCAN", "program": "dft", "energy_above_hull_meV_per_atom": 0, "magnetic_order": "none"}, "notes_on_the_results": {"notes": ["At Au the isomer shift comes out as +3.17 mm/s.", "By Löwdin's projections, Au's d orbitals hold 9.57 electrons. These counts move charge from anions to cations, so they compare only between sites with like neighbours, and to about 0.03 electron.", "The isomer shift is against a source in Pt, from the density at the nucleus by a straight line that is fitted to the measured shifts of 12 sites. It misses those by nearly a fifth of their range, so the shift isn't given as a value."]}, "run_times": {"this_property": ["r²SCAN single point with electric field gradients, 2 runs (6 atoms, 800 eV cutoff): 87 s (2,000 k-points) and 96 s (16×16×16 k-mesh) on 4 vCPUs (Intel Xeon).", "r²SCAN single point (6 atoms, 1,024 k-points): 16 s on 4 vCPUs (Intel Xeon).", "Together these used 13 vCPU-minutes."]}}